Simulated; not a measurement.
{"formula": "CaAlF5", "space_group": "C2/c", "property": "point defect", "of": {"defect": "Al on Ca's site"}, "method": {"name": "r²SCAN supercell at one k-point, searched from several starting structures in PBEsol, corrected for its size, and set against HSE06's band edges", "program": "VASP 6.6.1, with our DFT code for the band edges and the permittivity, and pydefect 0.10.1 for the correction", "known_error": "This sort of defect wasn't checked systematically, but donors' levels deeper than 0.1 eV were 0.4 eV from measured ones on average, and anion vacancies' 0.6 eV; formation energies were 0.5 eV off for Schottky and Frenkel pairs, nearly all in halides, and a like calculation of neutral oxygen vacancies was 0.8 eV off."}, "notes": ["Charges from +1 to −1 were calculated, in a supercell of 70 atoms whose images lie 9.7 Å apart. There, at one mean-value k-point, away from Γ, VASP relaxed eleven defect structures with PBEsol, and then, with r²SCAN, the best at each charge that the defect held. A relaxation stops, often at its first step in the second functional, once it is predicted to gain under 4 meV more in the first or 8 meV in the second, and that gain is counted. One that runs out of steps may have up to 50 meV left. The size correction (after Kumagai and Oba) uses a static permittivity of 4.4 to 6.6 by axis.", "The remaining notes are on the crystal's structure and ground state.", "The gap of a halide in r²SCAN is typically 25 to 35% too narrow, by our tests."], "caution": "Some of these results are doubtful; see the notes after them.", "structure": {"cell": {"a": 8.722, "b": 6.311, "c": 7.324, "beta": 114.95}, "sites": [["Ca", "4e", 0, 0.4553, 0.25], ["Al", "4a", 0, 0, 0], ["F", "4e", 0, 0.0598, 0.25], ["F", "8f", 0.0123, 0.2836, 0.9725], ["F", "8f", 0.2219, 0.0188, 0.6139]], "relaxed_in": "r²SCAN", "starting_structure": "a measured one from the Crystallography Open Database"}, "values": {"host_band_gap_eV": 9.63, "stable_charges": [1, -1], "further_charges_may_be_stable": true, "transition_levels": [{"charges": "+1/-1", "above_valence_band_eV": 8.05, "below_conduction_band_eV": 1.58}], "formation_energy_with_fermi_level_at_valence_band_top_eV": {"+1": -5.03, "0": 3.05, "-1": 11.07}, "formation_energy_with_fermi_level_in_mid_gap_eV": -0.22, "growth_for_these_energies": {"favours_the_defect": "most", "chemical_potentials_from_elements_at_0_K_eV": {"Al": 0.0, "Ca": -2.42}, "in_equilibrium_with": ["the phases into which the crystal would decompose, in its place", "elemental Al", "solid AlF₃ from the Materials Project", "solid CaF₂ from the Materials Project"]}, "opposite_growth": {"chemical_potentials_from_elements_at_0_K_eV": {"Al": -12.21, "Ca": -10.55}, "in_equilibrium_with": ["the phases into which the crystal would decompose, in its place", "F₂ gas at 1000 K and 1 bar", "solid AlF₃ from the Materials Project", "solid CaF₂ from the Materials Project"], "adds_to_formation_energy_eV": 4.07}, "capture_of_a_carrier": {"charge_before": -1, "captures": "hole", "zero_phonon_line_eV": 8.02, "relaxation_energy_eV": 2.21, "mean_phonon_energy_meV": 51, "huang_rhys_factor": 43.1, "classical_barrier_to_nonradiative_capture_eV": 3.81, "emission_peak_if_radiative_eV": 5.81, "emission_width_at_300_K_eV": 0.91}}, "ground_state": {"method": "r²SCAN", "program": "our DFT code", "energy_above_hull_meV_per_atom": 5, "magnetic_order": "none"}, "notes_on_the_results": {"notes": ["Aligned by the mean electrostatic potential, HSE06's valence-band top lies 1.11 eV below r²SCAN's, and its conduction-band bottom 0.31 eV above r²SCAN's, whose gap is 8.21 eV with the supercell's settings. Unless it is said below, a deep level stays put while those edges move, so its depth changes by that edge's shift.", "The level (+1/−1) takes more than one electron at once, but there the charge 0 lies 0.03 eV higher, so near that a negative U isn't shown.", "At a charge of +1, it has 6 F at 1.84 to 1.88 Å, where Ca had 7 F at 2.21 to 2.50 Å (of which 1 F is now 3.19 Å away), and lies 0.3 Å off the site. At a charge of −1, it has 4 F at 1.98 to 2.25 Å, where Ca had 7 F at 2.21 to 2.50 Å (of which 3 F are now 2.81 to 3.13 Å away).", "These energies put the crystal 5 meV per atom above its competing phases of other formulas, which is within the functional's error, so it is taken as level with them, which narrows the chemical potentials' range or fixes them.", "At a charge of −1 the defect can capture a hole from the valence-band top, which frees 8.02 eV. The atoms then move, by 4.4 amu^½ Å in mass-weighted distance, and give 2.21 eV to phonons, so the emission peaks at 5.81 eV. Of that relaxation, 0.67 eV is the correction for the cell's size, mostly for the ions' polarisation beyond it. The motion and its forces are only those within the cell. By the forces that set off that motion, the phonons' mean energy is 51 meV, and so the Huang–Rhys factor is 43. That makes the band 0.79 eV wide at half its height in the cold, and 0.91 eV at 300 K. The two states' parabolas cross 3.8 eV up, which is the classical barrier to capture without light. Any error in HSE06's gap passes into these energies. This capture is at the level (0/−1), 8.02 eV above the valence-band top and 1.61 eV below the conduction-band bottom. That isn't among the levels above, since the state at a charge of 0 misses being stable by 0.03 eV where it comes nearest. In that state, with one unpaired electron and 62% of the atoms' spin on one Al, it has 4 F at 1.84 to 1.99 Å, where Ca had 7 F at 2.21 to 2.50 Å (of which 3 F are now 2.58 to 3.11 Å away), and lies 0.4 Å off the site. Stiff modes rule the phonons' mean energy, so the Huang–Rhys factor is a lower bound. The hole is taken from its band's edge, though by this method it first traps itself in this crystal, by 1.73 eV, which would lower the zero-phonon line by as much. In our tests in GaN, this method's emission peaks were 0.15 to 0.9 eV too low.", "F₂ is taken as no richer than at 1000 K and 1 bar, and all else is at 0 K. With the Fermi level less than 5.03 eV above the valence-band top its energy is below zero, so it would form until it had pushed the Fermi level back.", "Only the nearest neighbours are listed, so longer bonds may be left out. HSE06 often makes so wide a gap too narrow, by a few tenths of an eV or, in the widest, by over 2 eV, so levels may lie further from one edge or both than is given, and one just inside the true gap may be missed. The edges' error also passes into the formation energies of charged states, and of those with a shallow or localised carrier."]}, "run_times": {"this_property": ["Our DFT code, r²SCAN single point (14 atoms, 60 k-points): 7 s on 4 vCPUs (AMD EPYC).", "Our DFT code, HSE06 single point with band energies (14 atoms, 32 k-points, bands at 2 k-points): 44 s on 16 vCPUs (AMD EPYC).", "Our DFT code, r²SCAN single point with band energies (14 atoms, 100 k-points, bands at 4 k-points): 11 s on 4 vCPUs (AMD EPYC).", "Our DFT code, r²SCAN DFPT Γ-point phonons, permittivity and Born charges with their ground state (14 atoms, 60 k-points, further k-points of its own for the field's response): 19 s on 16 vCPUs (AMD EPYC).", "pydefect, finite-size charge corrections, 11 runs: 2 to 4 s each on 4 vCPUs (AMD EPYC), summing to 28 s.", "Its runs, timed or not, include those on the perfect crystal, and any on an element, but not those behind its hull of competing phases."]}}